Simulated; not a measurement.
{"formula": "Yb4O4Se3", "space_group": "C2/m", "property": "band gap", "method": {"name": "HSE06, without phonons or spin–orbit coupling", "program": "dft", "known_error": "In our tests HSE06 left no gap in two magnets that are measured to have one of about 1 eV or more."}, "notes": ["The calculation keeps the crystal's symmetry, so it could miss a gap that needs orbitals or charges to order, or atoms to pair.", "The remaining notes are on the crystal's structure and ground state.", "r²SCAN binds trivalent Yb too weakly, by about 0.6 eV for each Yb atom beyond its usual error, and divalent YbCl₂ by 0.4, in our tests against measurement. It also puts Yb's filled 4f levels too high, which narrows the gap of a compound of divalent Yb or closes it.", "r²SCAN can give a metal moments that are too large, or that the real one lacks, and can choose the wrong order."], "caution": "Some of these results are doubtful; see the notes after them.", "values": {"band_gap_eV": 0.0, "sizes_of_the_largest_moments_within_atomic_spheres_μB": {"Yb": 0.98}}, "structure": {"cell": {"a": 12.769, "b": 3.795, "c": 8.087, "beta": 96.47}, "sites": [["Yb", "4i", 0.326, 0, 0.883], ["Yb", "4i", 0.3354, 0, 0.3965], ["O", "4i", 0.2526, 0, 0.6232], ["O", "4i", 0.265, 0, 0.1302], ["Se", "2a", 0, 0, 0], ["Se", "4i", 0.0104, 0, 0.3338]], "relaxed_in": "r²SCAN", "starting_structure": "a guess, made by putting other elements into another crystal's structure, and relaxing or resizing it with learned potentials"}, "ground_state": {"method": "r²SCAN", "program": "dft", "energy_above_hull_meV_per_atom": 0, "band_gap_eV": 0.0, "band_gap_with_spin_orbit_eV": 0.0, "magnetic_order": "ferromagnetic", "kind_of_order_is_decided_in_this_method": false}, "notes_on_the_results": {"notes": ["Neither spin has a gap at the Fermi level in HSE06.", "HSE06's run for the gap ends with other moments than the ground state's: the net moment per formula unit goes from 3.43 to 4.00 μB.", "The remaining notes are on the crystal's structure and ground state.", "The crystal's relaxation began in space group Amm2 with 11 atoms in the primitive cell, and didn't keep that symmetry.", "The magnetic order is undecided, since the lowest states are too close to rank with confidence.", "With an open 4f shell on Yb, the crystal may really have a gap: in our tests r²SCAN left none in NaYbS₂, to which HSE06 gave 2.2 eV."]}, "run_times": {"this_property": ["HSE06 single point with band energies (11 atoms, 84 k-points, bands at 13 k-points, spin-polarised): 62 min on 16 vCPUs (Intel Xeon)."]}}